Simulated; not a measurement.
{"material": "amorphous SiO₂/largely crystalline HfO₂ with an oxide layer of 50% Y and 50% Zr", "family": "dipole layers between amorphous silica and largely crystalline hafnia", "design": {"dopant": "Y", "codopant": "Zr", "share": 50}, "added_cations_1e14_per_cm2": {"Y": 3.63, "Zr": 3.63}, "method": "Learned potentials made this structure. NEP89 quenched the two films, and PET-MAD relaxed them, and then, with every mass set to 25 u, melted the middle of the stack at 5000 K, held it at 3200 K for 4.5 ps, cooled it to 1400 K in 9 ps and then to 100 K, and relaxed it. r²SCAN at 500 eV (PAW, Γ point, dipole correction) then relaxed it for up to 12 steps, towards 0.12 eV/Å. Atoms tagged 0 stayed where the potentials put them, and those tagged 2 moved as one body. The undoped stacks' and crystalline oxides' values were calculated beforehand in the DFT code, with the same PAW files. A threshold shift is the vacuum step of a blank, which is the same stack with a layer of HfO₂, less this stack's.", "check_against_measurements": "This method missed its check: for six elements, differences between mean shifts were 0.32 V off, where 0.25 was allowed and predicting no change gives 0.44. That supports a large change's direction, and not its size. The other quantities are unchecked. Measured with Y alone, in other stacks: −0.14 V for 0.1 nm of its oxide, and −0.22 V for 0.7 nm (Zheng et al., IEEE Transactions on Electron Devices, 2022). No measured shift was compared for Zr.", "limits": "There is no silicon channel, gate metal or fixed charge, and the layer was put at the interface by hand. The potentials have no explicit long-range electrostatics. PET-MAD's energies favour large dipoles more than r²SCAN's do, so it probably exaggerates differences between layers. The slab's free faces can set its gap. The melt's height is fixed by an assumed volume for each oxide, which the added thickness mostly repeats.", "note": "This is one small glass. Its step scatters from glass to glass by 0.6 to 1.2 V, depending on the layer, so only the mean of many is a prediction. A state's shares are as the DFT code divides it among the atoms, and another division would give other shares.", "zero_of_the_shifts": "The blank only adds HfO₂ to HfO₂, which should shift nothing, yet its vacuum step lies 0.26 ± 0.05 V from that of the stack with no layer, for an unknown cause. So the zero of these shifts is unsure by about that much, and those from the blank were mostly more negative than the measured ones.", "threshold_shift_of_all_cells_V": {"mean": -0.286, "standard_error": 0.068, "cells": 128, "mean_from_the_stack_with_no_layer": -0.021}, "r2SCAN": {"vacuum_step_hafnia_less_silica_eV": -1.268, "slab_gap_eV": 4.408, "highest_filled_state_shares": {"Si": 0.02, "O": 0.96, "Hf": 0.01, "Y": 0.01, "Zr": 0.01}, "lowest_empty_state_shares": {"Si": 0.0, "O": 0.4, "Hf": 0.38, "Y": 0.02, "Zr": 0.21}, "threshold_shift_V": -0.564, "largest_force_left_eV_per_angstrom": 0.117, "dopants": {"Y": {"effective_coordination_number": 4.81, "oxygen_bond_angstrom": 2.237, "share_of_its_oxygens_on_Si": 0.44, "share_of_its_oxygens_on_Hf": 0.44}, "Zr": {"effective_coordination_number": 5.76, "oxygen_bond_angstrom": 2.089, "share_of_its_oxygens_on_Si": 0.0, "share_of_its_oxygens_on_Hf": 0.86}}, "Si_O_Si_bridges": 44, "oxygens_on_one_Si": 8, "O_O_bonds": 0}, "structure_from_the_learned_potentials": {"cell_angstrom": [10.5, 10.5, 29.0], "elements": "Si O O O O Si O Si O O O O O O O O Si O O O O Si Si O Si Si Si Si O O O O O O O O O Si O O O Si Si O O O Si O Si Si Si Si O O Si O O O O O O O Si Si O O Si Si O Si O O Hf O O O Hf O O Hf O Hf Hf Hf O O O Hf Hf Hf O O O O O O O O O O O Hf O Hf Hf O O O Hf Hf O Hf O Hf O O O O O Hf Hf O O O O O Hf O O O O Hf Hf O Hf O O O O O O O Hf Hf O O O O O Y O O Zr O O Y Y O Y O O Zr Zr Zr O O", "tags": "1111100110011010000000000111011101111111110010011001101101101011000000012121111111212112121212121221222211211111112122222122211122122111222212221111111111111111111111", "positions_angstrom": [[1.193, 9.379, 11.097], [6.121, 4.099, 11.401], [10.425, 9.959, 11.955], [0.912, 7.925, 10.512], [4.199, 10.383, 10.43], [8.188, 0.898, 6.691], [1.486, 5.811, 5.042], [4.008, 9.824, 11.971], [8.362, 7.65, 13.228], [5.612, 6.841, 7.039], [10.018, 4.666, 8.301], [8.35, 3.555, 10.0], [0.26, 3.629, 14.471], [2.063, 1.444, 7.662], [8.654, 9.124, 10.31], [3.98, 1.221, 5.713], [5.26, 0.381, 6.284], [0.76, 6.857, 7.357], [5.217, 0.581, 7.885], [10.128, 4.132, 5.795], [8.543, 2.496, 7.018], [6.962, 6.324, 7.837], [1.515, 7.2, 5.951], [6.756, 0.891, 5.879], [4.861, 9.972, 8.993], [1.178, 6.422, 11.102], [9.512, 2.466, 10.371], [7.838, 1.224, 13.701], [9.312, 0.175, 5.717], [6.772, 2.371, 13.274], [7.984, 5.911, 11.272], [2.518, 6.211, 11.926], [3.102, 7.544, 6.165], [10.409, 6.148, 12.086], [5.0, 8.657, 12.551], [2.487, 9.247, 12.048], [6.254, 9.386, 9.553], [0.217, 2.636, 13.215], [1.517, 10.402, 9.884], [10.45, 1.838, 9.166], [6.586, 5.443, 9.163], [5.652, 3.522, 12.844], [1.259, 4.335, 5.756], [4.125, 8.691, 8.3], [1.373, 5.577, 9.714], [7.865, 5.227, 6.972], [2.407, 1.551, 6.032], [8.602, 5.09, 13.72], [8.858, 6.255, 12.606], [0.943, 5.465, 8.179], [9.067, 4.085, 7.05], [7.722, 9.152, 8.985], [7.798, 10.355, 12.704], [0.387, 9.993, 7.581], [8.902, 10.211, 11.469], [1.124, 7.861, 18.018], [1.448, 0.438, 5.336], [8.666, 1.188, 10.873], [4.133, 2.968, 12.659], [7.754, 7.709, 8.27], [10.347, 3.029, 11.669], [8.077, 10.421, 8.036], [7.289, 4.728, 10.453], [3.259, 1.887, 13.531], [0.643, 8.482, 5.399], [5.111, 9.277, 5.96], [0.287, 9.986, 5.958], [4.492, 8.036, 6.843], [2.027, 2.975, 5.298], [0.948, 0.635, 8.582], [1.867, 4.512, 7.259], [1.666, 1.872, 13.125], [8.511, 9.753, 22.419], [7.594, 5.816, 16.332], [4.631, 9.746, 23.906], [6.091, 2.797, 19.778], [10.082, 1.032, 19.783], [3.465, 2.048, 15.105], [8.74, 4.583, 18.412], [2.41, 6.076, 18.544], [6.12, 6.313, 20.076], [4.98, 8.026, 19.856], [0.677, 0.991, 23.516], [2.312, 9.808, 18.506], [7.396, 1.004, 22.136], [1.1, 4.411, 18.219], [8.836, 8.078, 18.331], [5.928, 0.999, 23.53], [9.352, 4.802, 15.501], [3.268, 6.237, 22.425], [3.543, 9.807, 20.233], [1.822, 9.739, 23.944], [6.209, 4.766, 18.152], [4.631, 6.24, 23.907], [8.811, 2.994, 16.435], [1.823, 6.236, 23.944], [9.447, 1.62, 13.728], [7.076, 6.252, 23.958], [1.826, 2.738, 23.943], [0.999, 1.118, 18.029], [4.681, 4.496, 21.942], [0.679, 7.989, 23.521], [4.677, 0.994, 21.944], [0.678, 4.489, 23.52], [5.718, 5.162, 15.998], [3.65, 1.048, 18.217], [4.634, 2.748, 23.899], [6.349, 0.917, 18.113], [7.383, 2.959, 17.971], [10.249, 7.937, 19.779], [0.873, 6.222, 19.958], [4.989, 1.047, 19.82], [3.599, 8.069, 18.363], [10.159, 4.455, 19.811], [9.924, 1.003, 21.932], [3.561, 2.62, 20.332], [9.928, 7.998, 21.937], [4.681, 7.988, 21.947], [9.881, 9.752, 23.89], [5.928, 4.499, 23.532], [8.514, 6.252, 22.425], [6.29, 8.078, 18.183], [7.399, 8.001, 22.139], [7.077, 2.75, 23.952], [7.074, 9.75, 23.949], [8.759, 9.813, 20.288], [5.017, 4.52, 19.852], [6.09, 9.78, 20.105], [2.15, 0.989, 22.128], [9.882, 6.247, 23.898], [8.831, 2.683, 20.19], [8.512, 2.753, 22.421], [3.267, 9.74, 22.427], [0.772, 9.738, 19.851], [7.524, 9.733, 18.664], [3.56, 6.252, 20.227], [9.926, 4.501, 21.936], [2.154, 7.988, 22.135], [7.398, 4.506, 22.141], [2.15, 4.488, 22.13], [3.556, 4.312, 18.498], [9.884, 2.749, 23.892], [5.93, 7.996, 23.534], [3.266, 2.74, 22.422], [0.846, 2.695, 20.125], [5.361, 9.56, 15.751], [4.03, 0.508, 13.067], [2.522, 9.482, 16.524], [10.186, 9.536, 15.626], [4.007, 6.709, 13.26], [5.446, 4.707, 13.954], [5.503, 7.089, 14.95], [4.127, 8.082, 16.25], [2.697, 7.554, 14.83], [8.866, 0.776, 18.117], [9.911, 1.085, 16.183], [5.075, 1.141, 16.204], [7.47, 0.555, 15.113], [6.781, 8.786, 14.146], [4.045, 6.052, 16.815], [0.033, 6.316, 15.89], [7.589, 6.346, 18.547], [2.257, 2.723, 18.712], [0.917, 8.101, 15.899], [6.079, 3.106, 16.38], [8.844, 6.302, 20.27]]}, "structure_after_r2SCAN": {"cell_angstrom": [10.5, 10.5, 29.0], "elements": "Si O O O O Si O Si O O O O O O O O Si O O O O Si Si O Si Si Si Si O O O O O O O O O Si O O O Si Si O O O Si O Si Si Si Si O O Si O O O O O O O Si Si O O Si Si O Si O O Hf O O O Hf O O Hf O Hf Hf Hf O O O Hf Hf Hf O O O O O O O O O O O Hf O Hf Hf O O O Hf Hf O Hf O Hf O O O O O Hf Hf O O O O O Hf O O O O Hf Hf O Hf O O O O O O O Hf Hf O O O O O Y O O Zr O O Y Y O Y O O Zr Zr Zr O O", "tags": "1111100110011010000000000111011101111111110010011001101101101011000000012121111111212112121212121221222211211111112122222122211122122111222212221111111111111111111111", "positions_angstrom": [[1.278, 9.384, 11.082], [6.19, 4.078, 11.31], [10.497, 9.931, 11.929], [1.028, 7.935, 10.473], [4.217, 10.411, 10.42], [8.188, 0.898, 6.691], [1.486, 5.811, 5.042], [4.092, 9.81, 11.95], [8.573, 7.625, 13.057], [5.612, 6.841, 7.039], [10.018, 4.666, 8.301], [8.376, 3.523, 9.917], [0.518, 3.679, 14.242], [2.063, 1.444, 7.662], [8.706, 9.122, 10.26], [3.98, 1.221, 5.713], [5.26, 0.381, 6.284], [0.76, 6.857, 7.357], [5.217, 0.581, 7.885], [10.128, 4.132, 5.795], [8.543, 2.496, 7.018], [6.962, 6.324, 7.837], [1.515, 7.2, 5.951], [6.756, 0.891, 5.879], [4.861, 9.972, 8.993], [1.314, 6.428, 11.036], [9.574, 2.481, 10.274], [8.012, 1.254, 13.595], [9.312, 0.175, 5.717], [6.853, 2.319, 13.177], [8.112, 5.874, 11.162], [2.688, 6.234, 11.8], [3.102, 7.544, 6.165], [10.567, 6.083, 12.003], [5.12, 8.638, 12.423], [2.555, 9.286, 12.054], [6.26, 9.38, 9.552], [0.392, 2.661, 13.024], [1.539, 10.44, 9.886], [10.45, 1.853, 9.05], [6.583, 5.442, 9.148], [5.745, 3.462, 12.729], [1.259, 4.335, 5.756], [4.125, 8.691, 8.3], [1.451, 5.559, 9.675], [7.865, 5.227, 6.972], [2.407, 1.551, 6.032], [8.752, 5.032, 13.581], [9.015, 6.201, 12.481], [0.943, 5.465, 8.179], [9.067, 4.085, 7.05], [7.726, 9.152, 8.973], [7.914, 10.377, 12.62], [0.387, 9.993, 7.581], [9.003, 10.212, 11.395], [1.5, 7.861, 17.704], [1.448, 0.438, 5.336], [8.779, 1.193, 10.816], [4.232, 2.911, 12.532], [7.754, 7.709, 8.27], [10.51, 3.052, 11.488], [8.077, 10.421, 8.036], [7.352, 4.71, 10.378], [3.378, 1.864, 13.459], [0.643, 8.482, 5.399], [5.111, 9.277, 5.96], [0.287, 9.986, 5.958], [4.492, 8.036, 6.843], [2.027, 2.975, 5.298], [0.948, 0.635, 8.582], [1.867, 4.512, 7.259], [1.796, 1.803, 13.011], [8.96, 9.792, 22.079], [7.908, 5.892, 16.069], [5.08, 9.785, 23.565], [6.496, 2.831, 19.485], [10.495, 1.068, 19.446], [3.62, 2.099, 15.017], [9.179, 4.652, 18.021], [2.813, 6.087, 18.219], [6.536, 6.358, 19.764], [5.394, 8.066, 19.519], [1.126, 1.03, 23.176], [2.705, 9.862, 18.189], [7.845, 1.043, 21.796], [1.502, 4.452, 17.881], [9.24, 8.12, 18.001], [6.377, 1.038, 23.189], [9.637, 4.826, 15.328], [3.718, 6.276, 22.085], [3.964, 9.858, 19.91], [2.271, 9.778, 23.603], [6.616, 4.795, 17.872], [5.08, 6.279, 23.567], [9.152, 2.979, 16.165], [2.272, 6.275, 23.604], [9.602, 1.688, 13.536], [7.525, 6.291, 23.617], [2.275, 2.776, 23.603], [1.38, 1.147, 17.708], [5.13, 4.535, 21.602], [1.128, 8.028, 23.18], [5.126, 1.033, 21.604], [1.127, 4.528, 23.179], [6.037, 5.192, 15.792], [4.037, 1.065, 17.893], [5.083, 2.787, 23.558], [6.726, 0.954, 17.809], [7.772, 2.959, 17.695], [10.661, 7.962, 19.438], [1.291, 6.251, 19.654], [5.392, 1.074, 19.493], [3.976, 8.148, 18.061], [10.574, 4.504, 19.457], [10.373, 1.042, 21.592], [3.971, 2.646, 19.994], [10.377, 8.036, 21.596], [5.13, 8.027, 21.607], [10.33, 9.791, 23.55], [6.376, 4.538, 23.191], [8.963, 6.291, 22.085], [6.687, 8.113, 17.859], [7.848, 8.039, 21.799], [7.526, 2.789, 23.611], [7.522, 9.789, 23.608], [9.179, 9.848, 19.954], [5.421, 4.555, 19.532], [6.51, 9.811, 19.786], [2.599, 1.028, 21.788], [10.331, 6.286, 23.558], [9.239, 2.734, 19.822], [8.961, 2.792, 22.08], [3.716, 9.779, 22.086], [1.182, 9.77, 19.52], [7.927, 9.768, 18.344], [3.987, 6.285, 19.882], [10.374, 4.54, 21.596], [2.603, 8.026, 21.795], [7.848, 4.544, 21.801], [2.599, 4.527, 21.79], [3.964, 4.32, 18.179], [10.333, 2.788, 23.552], [6.379, 8.035, 23.194], [3.716, 2.779, 22.081], [1.257, 2.736, 19.781], [5.642, 9.58, 15.52], [4.172, 0.472, 13.076], [2.823, 9.516, 16.203], [10.503, 9.584, 15.342], [4.257, 6.608, 13.061], [5.568, 4.657, 13.818], [5.783, 7.069, 14.704], [4.406, 8.111, 15.971], [2.984, 7.508, 14.597], [9.258, 0.801, 17.807], [10.312, 1.119, 15.899], [5.41, 1.183, 15.916], [7.728, 0.608, 15.022], [7.019, 8.753, 13.979], [4.373, 6.1, 16.598], [0.328, 6.345, 15.613], [7.983, 6.397, 18.231], [2.66, 2.754, 18.367], [1.211, 8.118, 15.608], [6.423, 3.139, 16.126], [9.269, 6.329, 19.929]]}, "run_times": ["melt and quench of 2 cells with the learned potential PET-MAD, 64 runs (166 atoms): 2,063 to 6,118 s each on 4 vCPUs (AMD EPYC, Intel Xeon).", "r²SCAN relaxation, 128 runs (166 atoms): 125 to 1,102 s each on 16 vCPUs (AMD EPYC, Intel Xeon).", "HSE06 single point, 4 runs (166 atoms): 423 to 1,475 s each on 16 vCPUs (AMD EPYC, Intel Xeon)."]}